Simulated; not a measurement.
{"formula": "ScPdAs", "space_group": "P6_3mc", "property": "band gap", "method": {"name": "HSE06, without phonons or spin–orbit coupling", "program": "dft", "known_error": "In our tests HSE06 closed several narrow gaps, of up to 0.3 eV, and an optical one of 0.75 eV. A zero can also be false where the real crystal has a lower symmetry."}, "caution": "The crystal's structure or ground state is in some doubt; see the notes after the results.", "structure": {"cell": {"a": 4.222, "c": 6.891}, "sites": [["Sc", "2a", 0, 0, 0], ["Pd", "2b", "1/3", "2/3", 0.1886], ["As", "2b", "1/3", "2/3", 0.8007]], "relaxed_in": "r²SCAN", "starting_structure": "a calculated one, made by putting other elements into a structure from the Materials Project or the Crystallography Open Database and relaxing it with the learned potential PET-OMat"}, "values": {"band_gap_eV": 0.0}, "ground_state": {"method": "r²SCAN", "program": "dft", "energy_above_hull_meV_per_atom": 77, "band_gap_eV": 0.0, "magnetic_order": "none"}, "notes_on_the_results": {"notes": ["The bands touch, cross or nearly do, so any gap is under 0.05 eV.", "The band edges aren't followed once the gap has closed, so how far the bands overlap or have crossed is unknown.", "The remaining notes are on the crystal's structure and ground state.", "The crystal lies 77 meV per atom above another structure of this formula, one from OQMD in space group Pnma.", "The ground state's bands, in r²SCAN, touch or overlap only slightly, and that functional can close a real gap."]}, "run_times": {"this_property": ["HSE06 single point with band energies (6 atoms, 196 k-points, bands at 5 k-points): 57 s on 16 vCPUs (AMD EPYC)."]}}